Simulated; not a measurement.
{"formula": "MgSeO4", "space_group": "Cmce", "property": "electric field gradients and quadrupole couplings", "method": {"name": "r²SCAN", "program": "dft", "known_error": "In our tests on 74 crystals, 83 quadrupole couplings of various elements lay typically 10% from the measured ones, and within 25% four times in five, though small ones can be far off."}, "notes": ["The gradients are for atoms at rest. Vzz is the tensor's principal value of largest size. A coupling is the size of eQVzz/h, for the isotope's tabulated quadrupole moment Q (Stone, IAEA, INDC(NDS)-0833, 2021). A site's number counts its element's sites in the structure's order.", "The remaining notes are on the crystal's structure and ground state.", "The gap in r²SCAN is typically 20 to 30% too narrow, by our tests."], "structure": {"cell": {"a": 6.677, "b": 13.315, "c": 6.311}, "sites": [["Mg", "8f", 0, 0.1072, 0.1345], ["Se", "8f", 0, 0.1296, 0.6023], ["O", "8f", 0, 0.0517, 0.8075], ["O", "8f", 0, 0.2413, 0.7043], ["O", "16g", 0.1879, 0.1099, 0.4395]], "relaxed_in": "r²SCAN", "starting_structure": "a guess, made by putting other elements into another crystal's structure, and relaxing or resizing it with learned potentials"}, "values": {"sites": {"Mg": {"Vzz_1e21_V_per_m2": 0.61, "asymmetry": 0.5, "Vzz_axis": "at 81° to its shortest bond (to O)", "isotope": "25Mg", "quadrupole_coupling_size_MHz": 2.92, "highest_NQR_line_MHz": 0.838}, "Se": {"Vzz_1e21_V_per_m2": 2.85, "asymmetry": 0.48}, "O1": {"Vzz_1e21_V_per_m2": 18.0, "asymmetry": 0.13, "isotope": "17O", "quadrupole_coupling_size_MHz": 11.2, "highest_NQR_line_MHz": 3.34}, "O2": {"Vzz_1e21_V_per_m2": 17.6, "asymmetry": 0.03, "isotope": "17O", "quadrupole_coupling_size_MHz": 10.9, "highest_NQR_line_MHz": 3.27}, "O3": {"Vzz_1e21_V_per_m2": 17.7, "asymmetry": 0.12, "isotope": "17O", "quadrupole_coupling_size_MHz": 11.0, "highest_NQR_line_MHz": 3.28}}}, "ground_state": {"method": "r²SCAN", "program": "dft", "energy_above_hull_meV_per_atom": 59, "magnetic_order": "none"}, "notes_on_the_results": {"notes": ["The remaining notes are on the crystal's structure and ground state.", "The crystal lies 59 meV per atom above another structure of this formula, one from the Materials Project in space group Cmcm."]}, "run_times": {"this_property": ["r²SCAN single point with electric field gradients (24 atoms, 128 k-points): 30 s on 4 vCPUs (Intel Xeon)."]}}